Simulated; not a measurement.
{"formula": "TiCuAs2", "space_group": "P4/nmm", "property": "orbital make-up of the electronic states", "method": {"name": "r²SCAN, with Löwdin's projections of the states", "program": "our DFT code", "known_error": "In our tests on 61 crystals, our DFT code and VASP agreed within 0.05 eV on a centre and 1 point on a share nine times in ten, but another choice of orbitals often changes a share by 10 to 60% of itself, and typically moves a centre by 0.1 eV, or by 0.3 for an early metal's d and 0.7 for a metal's p."}, "notes": ["Our DFT code projects the states on free atoms' orbitals, made orthogonal by Löwdin's method, and our own script averages over energy, so counts and shares are approximate.", "A shell's centre is the mean energy of the middle 80% of its filled states, over all its element's atoms, and its marks are the means around their 10% and 90% points. Its count includes its share of the bonds, so a formally empty shell has one too.", "Energies are from the Fermi level, and states are counted down to −12 eV, or −17 for Ti 3d, As 4s and As 4p. A shell may have gaps between its marks, so its centre is a mean and needn't be a level. Weight in a distant band can pull a mark far out, and the centre too.", "Densities of states are of both spins, and are converged to about 5%, except beside narrow peaks and in dips. Those at the Fermi level are averaged over about 0.1 eV, so beside a steep edge they take in its tail.", "The rest of the states lies in shells that aren't named, such as most elements' outer s, or in no orbital, as between the atoms. Most metals' empty p shells aren't projected on, so their neighbours' counts and shares take in part of that weight."], "values": {"filled_shells": {"Ti 3d": {"electrons_per_atom": 3.0, "centre_eV": -2.57, "lower_mark_eV": -6.9, "upper_mark_eV": -0.3}, "Cu 3d": {"electrons_per_atom": 9.7, "centre_eV": -3.69, "lower_mark_eV": -5.0, "upper_mark_eV": -2.3}, "As 4s": {"electrons_per_atom": 1.7, "centre_eV": -11.9, "lower_mark_eV": -14.4, "upper_mark_eV": -5.7}, "As 4p": {"electrons_per_atom": 3.7, "centre_eV": -4.49, "lower_mark_eV": -8.2, "upper_mark_eV": -1.5}}, "states_at_the_fermi_level_per_eV_per_atom": 0.47, "mean_states_per_eV_per_atom_in_ranges_from_the_fermi_level": {"−1.5 to 0 eV": 0.33, "−0.3 to 0 eV": 0.39, "0 to 0.3 eV": 0.42, "0 to 1.5 eV": 0.97}, "shares_at_the_fermi_level_percent": {"Ti 3d": 71, "As 4p": 14, "Cu 3d": 4, "As 4s": 3, "the rest": 7}, "states_at_the_fermi_level_per_eV_per_atom_of_its_element": {"Ti 3d": 1.34, "Cu 3d": 0.076, "As 4s": 0.03, "As 4p": 0.14}}, "structure": {"origin_choice": 2, "cell": {"a": 3.684, "c": 9.18}, "sites": [["Ti", "2c", 0.25, 0.25, 0.2859], ["Cu", "2a", 0.75, 0.25, 0], ["As", "2b", 0.75, 0.25, 0.5], ["As", "2c", 0.25, 0.25, 0.8165]], "relaxed_in": "r²SCAN", "starting_structure": "a calculated one from the Alexandria database"}, "ground_state": {"method": "r²SCAN", "program": "our DFT code", "energy_above_hull_meV_per_atom": 82, "magnetic_order": "none"}, "notes_on_the_results": {"notes": ["Within 1.5 eV of the Fermi level the density of states, per eV and atom and averaged over about 0.1 eV, is highest (1.80) at +1.10 eV. Within 1.5 eV of the Fermi level it is lowest (0.18) at −0.50 eV."]}, "run_times": {"this_property": ["Our DFT code, r²SCAN single point with density of states (8 atoms, 400 k-points, 2,268-point k-mesh for the density of states): 29 s on 4 vCPUs (AMD EPYC)."]}}